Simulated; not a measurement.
{"step": "Ti(CH3CH(CH3)O)4* → Ti(CH3CH(CH3)O)3* + CH3CH(CH3)O*", "face": "C49-TiSi₂(021)", "about": "Part of a network of reactions for the thermal atomic layer deposition of TiSi2 on itself. The slab was cut from the crystal at rev-vdW-DF2's lattice (a = 3.537, b = 13.585, c = 3.572 Å), and is 8.6 Å thick, with its lowest 56% of atoms held and Si outermost. In rev-vdW-DF2 it had the lowest surface energy, by only 0.1%, of 34 endings of 9 low-index faces that aren't polar, each in its smallest cell, at chemical potentials midway between those of the film's equilibria with its two neighbouring solids. In rev-vdW-DF2's tests of this slab with Cl, CO and an adatom, a finer k-mesh than the energies' moved an energy of adsorption by up to 0.010 eV (0.7%), a wider cell (where the site was the same) by 0.01 eV (0.8%), and more held layers by 0.04 eV (3.3%), where the percentages are of those energies' mean size. By rev-vdW-DF2's static energies this ending would take up more Si even at the film's Si-poor limit, so a lone fragment here binds to a face that would probably be partly covered. The solid TiSi2 of a cycle's reactions is the usual form, against which this one's static energy is -0.015 eV an atom in rev-vdW-DF2. The film is taken to be this form of the crystal, though it may grow in another, or be amorphous.", "method": "Plane-wave PAW DFT in our DFT code. rev-vdW-DF2 made the structures and vibrations, from starts that learned potentials proposed, and r²SCAN+rVV10, optB88-vdW and RPBE are single points on those structures. optB88-vdW is close kin to rev-vdW-DF2, so their agreement shows little, and RPBE has no dispersion, so it binds large fragments too weakly. A star marks what is adsorbed. Each fragment is alone in its cell on a clean face, where a film that grows is crowded and rough. Energies are electronic, with no zero-point energy unless they say so. The slab is Ti42Si84, with its lowest 70 atoms held, in a cell of 1.90 nm² by 27.5 Å, with a dipole correction. Its k-mesh is 2×2 shifted for structures and 2×2 shifted for energies, which are extrapolated from a Gaussian smearing of 0.2 eV. Each energy had a search for lower electronic states. rev-vdW-DF2's also tested for a magnet, and the other methods have spin only where it found one. Wavenumbers are with the slab held still, so by the reduced mass the stretch of a bond to one of its atoms is too low, by up to about half where that atom is much the lighter. Reactants and products are each at their lowest found, and apart, from runs that aren't among those timed here. For a metal complex that any cycle doses, a whole silane, H2, O2, O3 and N2O, that is only among the forms in which it lands from the gas. Free molecules and solids were relaxed in rev-vdW-DF2 too, in cells and meshes of their own, and each method has one cutoff for them and the slab. Atoms count as bonded within 1.22 times the sum of their covalent radii plus 0.1 Å, and hollows of different stacking aren't told apart.", "search": "The learned potential PET-MAD began 18 scans and 40 guesses with the bonds half made, and refined the lowest, which it also tried at 24 other places. Another learned potential climbed from 32 copies of the lowest tops. DFT tried 3 of the lowest paths, and a lower one may exist. Moves between sites and conformers are taken to be faster than the step. One calculator jumped between all these structures, which is the likely cause of any warning on its trajectory's energy.", "known_errors": ["Against 15 barriers of small molecules on Ru, Rh, Ir and NiAl, derived from measurements (three are those of functionals that match molecular beams, one of them RPBE), the mean absolute error was 0.41 eV (46% of the mean size) in rev-vdW-DF2, 0.50 (55%) in r²SCAN+rVV10, 0.35 (39%) in optB88-vdW and 0.16 (18%) in RPBE. On average rev-vdW-DF2 put the 7 from the gas 0.56 eV (77%) too low, the 5 splittings on the surface 0.29 eV (31%) too low and the 3 recombinations 0.28 eV (22%) too high. In rev-vdW-DF2, 29 differences between them of over 0.2 eV (0.87 on average) were 58% off, and 86% had the right sign. So rev-vdW-DF2 missed our pass mark (0.2 eV and 25%, with differences under 50% off and 85% right in sign). RPBE met it. Trends between faces are barely tested. No measured case had a halogen, a precursor or a large ligand, or was on Mo or a silicide.", "In all 26 whole reactions that were checked against tabulated enthalpies (of metal halides, carbonyls and RuO₄), all four methods put the way from the gaseous precursor to the film too far uphill, by a mean 1.6 to 1.9 eV a molecule (47% to 57% of the mean size). Their spread doesn't show this error, and how it's shared among the steps is unknown.", "A random 162 steps were searched again on PET-MAD alone, about three times as hard and from another seed. In rev-vdW-DF2 its top was over 0.1 eV lower (about 14% of a typical barrier) in 24, and that much higher in 11. Only 10 of the lower ones were converged saddles that lead to the products, and those were at most 0.5 eV lower.", "As a test of the program alone, VASP made r²SCAN+rVV10 single points on the same structures for 1099 steps of smaller fragments without spin. Its barriers differed from our DFT code's by a mean 0.004 eV (0.6% of their mean size), and by at most 0.03."], "outcome": "The top is a saddle that was converged on DFT's forces, with a negative curvature along its mode. DFT relaxations from its two sides gave the structures before and after it. Those could stop at 0.05 eV/Å, so either may be a shelf and no true minimum.", "top_above_the_reactants_eV": {"rev-vdW-DF2": 0.31, "r²SCAN+rVV10": 0.37, "optB88-vdW": 0.31, "RPBE": 0.23, "range": "0.14 eV, 46% of their mean size (0.06 eV without RPBE)"}, "top_above_the_free_molecule_eV": {"rev-vdW-DF2": -1.53, "r²SCAN+rVV10": -1.76, "optB88-vdW": -1.71, "RPBE": 0.87, "range": "2.63 eV, 179% of their mean size (0.23 eV without RPBE)", "signs": "differ, but only by RPBE's"}, "reaction_energy_eV": {"rev-vdW-DF2": -0.75, "r²SCAN+rVV10": -0.82, "optB88-vdW": -0.66, "RPBE": -0.7, "range": "0.16 eV, 22% of their mean size (0.16 eV without RPBE)", "signs": "agree"}, "rates": {"about": "By transition-state theory, at kT/h over the highest in free energy of the top and the two sides, with no tunnelling, diffusion or count of equivalent paths. Where two fragments meet, a constant is per site, and is to be multiplied by both coverages. The adsorbate's atoms vibrate harmonically on a rigid slab, with imaginary modes and those under 50 cm⁻¹ raised to that, which understates the entropy of what is loosely bound.", "°C": [200, 300, 400], "forward": {"rev-vdW-DF2_zero_point_change_to_the_top_eV": -0.02, "rev-vdW-DF2_prefactor_over_the_top_at_300_°C_per_s": "8.2e+12", "log10_rate_constant_per_s": {"rev-vdW-DF2": [9.8, 10.4, 10.8], "r²SCAN+rVV10": [9.2, 9.9, 10.4], "optB88-vdW": [9.8, 10.3, 10.7], "RPBE": [10.7, 11.1, 11.4], "range": [1.5, 1.2, 1.0], "range_without_RPBE": [0.6, 0.5, 0.4]}}, "backward": {"rev-vdW-DF2_zero_point_change_to_the_top_eV": 0.01, "rev-vdW-DF2_prefactor_over_the_top_at_300_°C_per_s": "2.3e+12", "log10_rate_constant_per_s": {"rev-vdW-DF2": [1.0, 3.0, 4.4], "r²SCAN+rVV10": [-0.4, 1.8, 3.4], "optB88-vdW": [1.9, 3.8, 5.1], "RPBE": [2.4, 4.2, 5.4], "range": [2.8, 2.4, 2.0], "range_without_RPBE": [2.3, 2.0, 1.7]}}, "from_the_gas": {"about": "Of an ideal gas that is trapped at every collision, and then either leaves or takes this step, on 15 sites a nm².", "collisions_per_site_and_s_at_10_Pa": [4800.0, 4400.0, 4000.0], "log10_chance_per_collision": {"rev-vdW-DF2": [0.0, 0.0, 0.0], "r²SCAN+rVV10": [0.0, 0.0, 0.0], "optB88-vdW": [0.0, 0.0, 0.0], "RPBE": [-18.4, -16.6, -15.3], "range": [18.4, 16.6, 15.3], "range_without_RPBE": [0.0, 0.0, 0.0]}}}, "in_rev-vdW-DF2": {"apart": {"Ti(CH3CH(CH3)O)4*": "Ti to 2 Si and 1 Ti; O to 1 Si (×2)", "Ti(CH3CH(CH3)O)3*": "Ti to 4 Si and 1 Ti; O to 1 Si (×2)", "CH3CH(CH3)O*": "O to 1 Si and 1 Ti"}, "along_the_path": {"before": {"eV_against_the_top_on_the_structures_mesh": -0.32, "parting_Ti1–O12_Å": 2.1, "bonded": "Ti to 2 Si and 1 Ti; O to 1 Si (×2)"}, "top": {"eV_against_the_top_on_the_structures_mesh": 0.0, "parting_Ti1–O12_Å": 2.93, "bonded": "Ti to 2 Si and 1 Ti; O to 1 Si (×2)"}, "after": {"eV_against_the_top_on_the_structures_mesh": -0.67, "parting_Ti1–O12_Å": 4.91, "bonded": "Ti to 2 Si and 1 Ti; O to 1 Si and 1 Ti; O to 1 Si"}}, "at_the_top": {"bonds_to_the_slab_Å": {"Ti1–Si(s)": [2.84, 2.91], "Ti1–Ti(s)": [3.02], "O12–Si(s)": [1.71], "O34–Si(s)": [1.81]}, "own_bonds_Å": {"C2–C6": 1.51, "C6–C8": 1.51, "C6–O12": 1.47, "C13–C17": 1.52, "C17–C19": 1.52, "Ti1–O23": 1.8, "C17–O23": 1.43, "C24–C28": 1.52, "C28–C30": 1.52, "Ti1–O34": 1.98, "C28–O34": 1.48, "C35–C39": 1.52, "C39–C41": 1.53, "Ti1–O45": 1.82, "C39–O45": 1.43}, "bader_charge_e": -0.83, "bader_charges_e": {"Ti1": 1.82, "C2": 0.02, "C6": 0.42, "C8": 0.03, "O12": -1.34, "C13": 0.02, "C17": 0.49, "C19": 0.03, "O23": -1.07, "C24": 0.01, "C28": 0.43, "C30": 0.02, "O34": -1.3, "C35": 0.02, "C39": 0.51, "C41": 0.02, "O45": -1.08}, "work_function_eV": {"clean": 4.95, "with_it": 3.84}, "d_band_centre_of_the_bonded_atoms_when_clean_eV": 1.01, "largest_move_of_a_slab_atom_Å": 0.28, "wavenumbers_cm-1": "104i 15 30 41 47 57 68 68 74 80 87 89 99 105 119 124 137 140 154 167 186 201 215 220 229 235 247 255 259 267 278 288 306 317 367 395 402 407 419 427 437 446 451 566 572 582 595 786 813 835 848 879 897 898 901 904 911 911 912 913 914 946 962 1079 1081 1089 1096 1111 1112 1117 1129 1144 1146 1155 1160 1302 1304 1308 1312 1314 1316 1326 1330 1340 1346 1349 1351 1358 1363 1366 1368 1415 1418 1420 1421 1424 1425 1427 1432 1433 1434 1437 1438 1445 1451 1453 1457 2863 2899 2904 2933 2938 2938 2940 2942 2944 2945 2949 2954 3001 3003 3008 3008 3009 3011 3013 3014 3016 3017 3018 3018 3027 3030 3032 3048", "structure_Å": "Ti1 0.00 0.00 1.70; C2 -3.85 0.83 2.74; H3 -3.04 0.79 3.47; H4 -3.66 1.67 2.05; H5 -4.80 1.02 3.26; C6 -3.95 -0.49 1.99; H7 -4.84 -0.46 1.33; C8 -4.04 -1.68 2.91; H9 -4.07 -2.62 2.35; H10 -4.95 -1.61 3.52; H11 -3.17 -1.71 3.59; O12 -2.78 -0.70 1.11; C13 -0.84 -3.58 3.11; H14 -1.34 -3.46 2.15; H15 -0.56 -4.64 3.23; H16 -1.54 -3.31 3.92; C17 0.41 -2.72 3.18; H18 1.13 -3.06 2.41; C19 1.07 -2.76 4.55; H20 0.36 -2.42 5.32; H21 1.96 -2.13 4.59; H22 1.37 -3.79 4.79; O23 0.07 -1.36 2.87; C24 3.26 2.22 3.06; H25 2.50 2.98 2.87; H26 3.73 2.42 4.04; H27 4.04 2.31 2.29; C28 2.67 0.82 3.08; H29 1.92 0.73 3.88; C30 3.72 -0.27 3.23; H31 4.55 -0.11 2.52; H32 3.29 -1.26 3.05; H33 4.13 -0.24 4.25; O34 1.89 0.58 1.84; C35 -1.50 3.48 3.59; H36 -2.55 3.15 3.66; H37 -1.31 4.18 4.42; H38 -1.37 4.03 2.65; C39 -0.55 2.30 3.68; H40 0.49 2.69 3.61; C41 -0.70 1.51 4.98; H42 -1.74 1.19 5.12; H43 -0.06 0.61 4.97; H44 -0.41 2.14 5.83; O45 -0.73 1.44 2.55; Ti(s) -0.07 0.55 -1.27; Si(s) 0.38 -1.97 -0.31; Si(s) 2.22 0.99 0.11; Si(s) -2.47 0.08 -0.38"}}, "notes": ["Ti(CH3CH(CH3)O)4* is taken as it lands from the gas, with no full bond from its Ti to the slab. A form with one may be much lower, and may be the one in which it lands on another face.", "Whatever has over nine atoms other than H is in a wider cell than the rest. Each energy is taken against its own cell's clean slab.", "In RPBE the reactant lies above the free molecule at this structure, so that method's rates here mean little."], "run_times": ["a search for a fragment's poses with the learned potential PET-MAD (171 atoms): 2,488 s on 16 vCPUs (AMD EPYC).", "a search for a step's saddles with the learned potential PET-MAD (171 atoms): 3,966 s on 16 vCPUs (Intel Xeon).", "rev-vdW-DF2 search for a saddle and its ends in our DFT code, with the learned potential PET-MAD choosing the steps, 2 runs (171 atoms): 1,216 to 1,785 s each on 16 vCPUs (AMD EPYC).", "rev-vdW-DF2 relaxation of a slab in our DFT code (126 atoms): 64 s on 16 vCPUs (AMD EPYC).", "rev-vdW-DF2 single point on a slab in our DFT code, with a search for lower electronic states, 3 runs (126 to 171 atoms): 142 to 453 s each on 16 vCPUs (AMD EPYC, Intel Xeon).", "r²SCAN+rVV10 single point on a slab in our DFT code, with a search for lower electronic states, 2 runs (126 to 171 atoms): 161 to 318 s each on 16 vCPUs (AMD EPYC, Intel Xeon).", "optB88-vdW single point on a slab in our DFT code, with a search for lower electronic states, 2 runs (126 to 171 atoms): 140 to 232 s each on 16 vCPUs (Intel Xeon).", "RPBE single point on a slab in our DFT code, with a search for lower electronic states, 2 runs (126 to 171 atoms): 38 to 63 s each on 16 vCPUs (AMD EPYC).", "searches for saddles and their ends with a learned potential, and not DFT (171 atoms): 31 s on one shared H100.", "rev-vdW-DF2 force constants of an adsorbate by finite differences in our DFT code, 8 runs (171 atoms): 1,148 to 4,222 s each on 16 vCPUs (AMD EPYC, Intel Xeon)."]}